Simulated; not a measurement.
{"series": "Gases splitting across Si–O in phosphosilicate glass with one P to eight Si", "what_changes": "the gas", "about": "These values are gathered from the members' own records, and the series may have further members that aren't given here. A pair of members is compared in the methods that have both. The methods disagree on it if two put it in opposite orders, each by more than any stated margin, and it's otherwise too close to tell if one is within that margin. Signs are counted likewise. A percentage is null where the mean size is within the margin. Agreement between methods doesn't show that they're right.", "quantities": [{"quantity": "the lowest top over the free gas, in eV", "methods_and_checks": ["Plane-wave PAW DFT in VASP 6.6.1, at Γ, in periodic amorphous cells with no surface, which a learned potential quenched or annealed and DFT relaxed. The learned potential PET-MAD searched the bonds, and r²SCAN+rVV10 repeated a few. The other methods are single points at its structures. A molecule H–Y splits across a bond M–X, to give M–Y and X–H. It reacts, with no second one to help it, and energies have no zero-point term. A top is a path's highest saddle, and its barrier counts from the lowest minimum found before it, inside the film. A lowest value is among the few bonds that DFT repeated, and a typical one is a mean over about three near the potential's median. Energies over the free gas include the strain of making room in a cell of fixed volume, which a surface would spare, and which can outweigh the bonds' own energies in a dense film or for a large molecule. At a metal, Y usually ends among several cations, of which M is only one and needn't be the nearest, so a film's different bonds can give much the same products. In a silicate X may have no second Si, so that the reaction there cuts no bridge between two Si. These reactions missed our thin check against measurements: the lowest energies of reaction were about 1.1 eV (530%) too low, the measured ones lay between our lowest and typical ones, and one of three orders was wrong. In small molecules all four functionals put such tops about 0.2 eV (15%) under CCSD(T)'s, so their agreement doesn't bound the error. A typical value is also unsure by about 0.2 eV (11 to 27%), from the choice of bonds. In films with a metal, a harder search moved values by up to 0.4 eV (about half their size), and a large molecule's typical ones by far more."], "members": [{"member": "H₂", "r²SCAN+rVV10": 2.01, "r²SCAN": 2.1, "rev-vdW-DF2": 1.98, "PBE0-D3(BJ)": 1.98}, {"member": "NH₃", "note": "The path's stretches weren't all joined by saddles' own descents, so it may have a further hump.", "r²SCAN+rVV10": 0.34, "r²SCAN": 0.59, "rev-vdW-DF2": 0.43, "PBE0-D3(BJ)": 0.35}, {"member": "H₂O", "r²SCAN+rVV10": 0.2, "r²SCAN": 0.41, "rev-vdW-DF2": 0.24, "PBE0-D3(BJ)": 0.33}, {"member": "CH₃OH", "r²SCAN+rVV10": 0.19, "r²SCAN": 0.6, "rev-vdW-DF2": 0.26, "PBE0-D3(BJ)": 0.35}, {"member": "HF", "note": "Of the 7 bonds studied, the molecule splits at another bond first at 1.", "r²SCAN+rVV10": 0.42, "r²SCAN": 0.55, "rev-vdW-DF2": 0.46, "PBE0-D3(BJ)": 0.56}, {"member": "H₂S", "r²SCAN+rVV10": 1.02, "r²SCAN": 1.34, "rev-vdW-DF2": 0.99, "PBE0-D3(BJ)": 1.03}, {"member": "HCl", "r²SCAN+rVV10": 0.58, "r²SCAN": 0.85, "rev-vdW-DF2": 0.62, "PBE0-D3(BJ)": 0.64}, {"member": "HBr", "r²SCAN+rVV10": 0.54, "r²SCAN": 0.87, "rev-vdW-DF2": 0.61, "PBE0-D3(BJ)": 0.55}], "agreement": {"margin": 0.1, "all methods": {"on_each_member's_sign": {"agree": 8, "disagree": 0}, "on_each_pair's_order": {"agree": 20, "disagree": 0, "too_close_to_tell": 8}}, "r²SCAN against r²SCAN+rVV10": {"on_each_member's_sign": {"agree": 8, "disagree": 0}, "on_each_pair's_order": {"agree": 23, "disagree": 0, "too_close_to_tell": 5}, "mean_difference": 0.251, "mean_absolute_difference_as_percent_of_the_mean_size": 37.9, "mean_absolute_difference_in_changes_between_members_as_percent_of_their_mean_size": 20.3}, "rev-vdW-DF2 against r²SCAN+rVV10": {"on_each_member's_sign": {"agree": 8, "disagree": 0}, "on_each_pair's_order": {"agree": 25, "disagree": 0, "too_close_to_tell": 3}, "mean_difference": 0.0363, "mean_absolute_difference_as_percent_of_the_mean_size": 7.7, "mean_absolute_difference_in_changes_between_members_as_percent_of_their_mean_size": 8.1}, "PBE0-D3(BJ) against r²SCAN+rVV10": {"on_each_member's_sign": {"agree": 8, "disagree": 0}, "on_each_pair's_order": {"agree": 21, "disagree": 0, "too_close_to_tell": 7}, "mean_difference": 0.0613, "mean_absolute_difference_as_percent_of_the_mean_size": 10.4, "mean_absolute_difference_in_changes_between_members_as_percent_of_their_mean_size": 13.5}}}, {"quantity": "the barrier at the bond with the lowest top, in eV", "methods_and_checks": ["Plane-wave PAW DFT in VASP 6.6.1, at Γ, in periodic amorphous cells with no surface, which a learned potential quenched or annealed and DFT relaxed. The learned potential PET-MAD searched the bonds, and r²SCAN+rVV10 repeated a few. The other methods are single points at its structures. A molecule H–Y splits across a bond M–X, to give M–Y and X–H. It reacts, with no second one to help it, and energies have no zero-point term. A top is a path's highest saddle, and its barrier counts from the lowest minimum found before it, inside the film. A lowest value is among the few bonds that DFT repeated, and a typical one is a mean over about three near the potential's median. Energies over the free gas include the strain of making room in a cell of fixed volume, which a surface would spare, and which can outweigh the bonds' own energies in a dense film or for a large molecule. At a metal, Y usually ends among several cations, of which M is only one and needn't be the nearest, so a film's different bonds can give much the same products. In a silicate X may have no second Si, so that the reaction there cuts no bridge between two Si. These reactions missed our thin check against measurements: the lowest energies of reaction were about 1.1 eV (530%) too low, the measured ones lay between our lowest and typical ones, and one of three orders was wrong. In small molecules all four functionals put such tops about 0.2 eV (15%) under CCSD(T)'s, so their agreement doesn't bound the error. A typical value is also unsure by about 0.2 eV (11 to 27%), from the choice of bonds. In films with a metal, a harder search moved values by up to 0.4 eV (about half their size), and a large molecule's typical ones by far more."], "members": [{"member": "H₂", "r²SCAN+rVV10": 2.12, "r²SCAN": 2.12, "rev-vdW-DF2": 2.09, "PBE0-D3(BJ)": 2.11}, {"member": "NH₃", "note": "The path's stretches weren't all joined by saddles' own descents, so it may have a further hump.", "r²SCAN+rVV10": 1.08, "r²SCAN": 1.08, "rev-vdW-DF2": 1.09, "PBE0-D3(BJ)": 1.07}, {"member": "H₂O", "r²SCAN+rVV10": 0.83, "r²SCAN": 0.84, "rev-vdW-DF2": 0.73, "PBE0-D3(BJ)": 0.89}, {"member": "CH₃OH", "r²SCAN+rVV10": 0.74, "r²SCAN": 0.76, "rev-vdW-DF2": 0.64, "PBE0-D3(BJ)": 0.8}, {"member": "HF", "note": "Of the 7 bonds studied, the molecule splits at another bond first at 1.", "r²SCAN+rVV10": 0.88, "r²SCAN": 0.89, "rev-vdW-DF2": 0.86, "PBE0-D3(BJ)": 0.96}, {"member": "H₂S", "r²SCAN+rVV10": 1.36, "r²SCAN": 1.37, "rev-vdW-DF2": 1.26, "PBE0-D3(BJ)": 1.38}, {"member": "HCl", "r²SCAN+rVV10": 0.95, "r²SCAN": 0.96, "rev-vdW-DF2": 0.92, "PBE0-D3(BJ)": 1.0}, {"member": "HBr", "r²SCAN+rVV10": 0.87, "r²SCAN": 0.88, "rev-vdW-DF2": 0.84, "PBE0-D3(BJ)": 0.9}], "agreement": {"margin": 0.1, "all methods": {"on_each_member's_sign": {"agree": 8, "disagree": 0}, "on_each_pair's_order": {"agree": 20, "disagree": 0, "too_close_to_tell": 8}}, "r²SCAN against r²SCAN+rVV10": {"on_each_member's_sign": {"agree": 8, "disagree": 0}, "on_each_pair's_order": {"agree": 22, "disagree": 0, "too_close_to_tell": 6}, "mean_difference": 0.00875, "mean_absolute_difference_as_percent_of_the_mean_size": 0.8, "mean_absolute_difference_in_changes_between_members_as_percent_of_their_mean_size": 1.5}, "rev-vdW-DF2 against r²SCAN+rVV10": {"on_each_member's_sign": {"agree": 8, "disagree": 0}, "on_each_pair's_order": {"agree": 22, "disagree": 0, "too_close_to_tell": 6}, "mean_difference": -0.05, "mean_absolute_difference_as_percent_of_the_mean_size": 4.8, "mean_absolute_difference_in_changes_between_members_as_percent_of_their_mean_size": 10.6}, "PBE0-D3(BJ) against r²SCAN+rVV10": {"on_each_member's_sign": {"agree": 8, "disagree": 0}, "on_each_pair's_order": {"agree": 20, "disagree": 0, "too_close_to_tell": 8}, "mean_difference": 0.035, "mean_absolute_difference_as_percent_of_the_mean_size": 3.6, "mean_absolute_difference_in_changes_between_members_as_percent_of_their_mean_size": 8.6}}}, {"quantity": "the lowest energy of reaction, in eV", "methods_and_checks": ["Plane-wave PAW DFT in VASP 6.6.1, at Γ, in periodic amorphous cells with no surface, which a learned potential quenched or annealed and DFT relaxed. The learned potential PET-MAD searched the bonds, and r²SCAN+rVV10 repeated a few. The other methods are single points at its structures. A molecule H–Y splits across a bond M–X, to give M–Y and X–H. It reacts, with no second one to help it, and energies have no zero-point term. A top is a path's highest saddle, and its barrier counts from the lowest minimum found before it, inside the film. A lowest value is among the few bonds that DFT repeated, and a typical one is a mean over about three near the potential's median. Energies over the free gas include the strain of making room in a cell of fixed volume, which a surface would spare, and which can outweigh the bonds' own energies in a dense film or for a large molecule. At a metal, Y usually ends among several cations, of which M is only one and needn't be the nearest, so a film's different bonds can give much the same products. In a silicate X may have no second Si, so that the reaction there cuts no bridge between two Si. These reactions missed our thin check against measurements: the lowest energies of reaction were about 1.1 eV (530%) too low, the measured ones lay between our lowest and typical ones, and one of three orders was wrong. In small molecules all four functionals put such tops about 0.2 eV (15%) under CCSD(T)'s, so their agreement doesn't bound the error. A typical value is also unsure by about 0.2 eV (11 to 27%), from the choice of bonds. In films with a metal, a harder search moved values by up to 0.4 eV (about half their size), and a large molecule's typical ones by far more."], "members": [{"member": "H₂", "r²SCAN+rVV10": 0.51, "r²SCAN": 0.62, "rev-vdW-DF2": 0.66, "PBE0-D3(BJ)": 0.41}, {"member": "NH₃", "r²SCAN+rVV10": -0.31, "r²SCAN": -0.06, "rev-vdW-DF2": -0.3, "PBE0-D3(BJ)": -0.28}, {"member": "H₂O", "r²SCAN+rVV10": -0.87, "r²SCAN": -0.67, "rev-vdW-DF2": -0.67, "PBE0-D3(BJ)": -0.82}, {"member": "CH₃OH", "r²SCAN+rVV10": -0.67, "r²SCAN": -0.32, "rev-vdW-DF2": -0.56, "PBE0-D3(BJ)": -0.62}, {"member": "HF", "r²SCAN+rVV10": -1.0, "r²SCAN": -0.83, "rev-vdW-DF2": -0.64, "PBE0-D3(BJ)": -0.85}, {"member": "H₂S", "r²SCAN+rVV10": 0.07, "r²SCAN": 0.38, "rev-vdW-DF2": 0.11, "PBE0-D3(BJ)": 0.02}, {"member": "HCl", "r²SCAN+rVV10": -0.27, "r²SCAN": -0.02, "rev-vdW-DF2": -0.18, "PBE0-D3(BJ)": -0.26}, {"member": "HBr", "r²SCAN+rVV10": -0.17, "r²SCAN": 0.13, "rev-vdW-DF2": -0.09, "PBE0-D3(BJ)": -0.22}], "agreement": {"margin": 0.1, "all methods": {"on_each_member's_sign": {"agree": 4, "disagree": 1, "too_close_to_tell": 3}, "on_each_pair's_order": {"agree": 23, "disagree": 0, "too_close_to_tell": 5}}, "r²SCAN against r²SCAN+rVV10": {"on_each_member's_sign": {"agree": 4, "disagree": 1, "too_close_to_tell": 3}, "on_each_pair's_order": {"agree": 26, "disagree": 0, "too_close_to_tell": 2}, "mean_difference": 0.242, "mean_absolute_difference_as_percent_of_the_mean_size": 50.1, "mean_absolute_difference_in_changes_between_members_as_percent_of_their_mean_size": 15.9}, "rev-vdW-DF2 against r²SCAN+rVV10": {"on_each_member's_sign": {"agree": 6, "disagree": 0, "too_close_to_tell": 2}, "on_each_pair's_order": {"agree": 24, "disagree": 0, "too_close_to_tell": 4}, "mean_difference": 0.13, "mean_absolute_difference_as_percent_of_the_mean_size": 26.9, "mean_absolute_difference_in_changes_between_members_as_percent_of_their_mean_size": 20.7}, "PBE0-D3(BJ) against r²SCAN+rVV10": {"on_each_member's_sign": {"agree": 7, "disagree": 0, "too_close_to_tell": 1}, "on_each_pair's_order": {"agree": 24, "disagree": 0, "too_close_to_tell": 4}, "mean_difference": 0.0113, "mean_absolute_difference_as_percent_of_the_mean_size": 12.7, "mean_absolute_difference_in_changes_between_members_as_percent_of_their_mean_size": 15.3}}}, {"quantity": "a typical top over the free gas, in eV", "methods_and_checks": ["Plane-wave PAW DFT in VASP 6.6.1, at Γ, in periodic amorphous cells with no surface, which a learned potential quenched or annealed and DFT relaxed. The learned potential PET-MAD searched the bonds, and r²SCAN+rVV10 repeated a few. The other methods are single points at its structures. A molecule H–Y splits across a bond M–X, to give M–Y and X–H. It reacts, with no second one to help it, and energies have no zero-point term. A top is a path's highest saddle, and its barrier counts from the lowest minimum found before it, inside the film. A lowest value is among the few bonds that DFT repeated, and a typical one is a mean over about three near the potential's median. Energies over the free gas include the strain of making room in a cell of fixed volume, which a surface would spare, and which can outweigh the bonds' own energies in a dense film or for a large molecule. At a metal, Y usually ends among several cations, of which M is only one and needn't be the nearest, so a film's different bonds can give much the same products. In a silicate X may have no second Si, so that the reaction there cuts no bridge between two Si. These reactions missed our thin check against measurements: the lowest energies of reaction were about 1.1 eV (530%) too low, the measured ones lay between our lowest and typical ones, and one of three orders was wrong. In small molecules all four functionals put such tops about 0.2 eV (15%) under CCSD(T)'s, so their agreement doesn't bound the error. A typical value is also unsure by about 0.2 eV (11 to 27%), from the choice of bonds. In films with a metal, a harder search moved values by up to 0.4 eV (about half their size), and a large molecule's typical ones by far more."], "members": [{"member": "H₂", "note": "It's over 3 bonds.", "r²SCAN+rVV10": 2.7, "r²SCAN": 2.8, "rev-vdW-DF2": 2.59, "PBE0-D3(BJ)": 2.68}, {"member": "NH₃", "note": "It's over 3 bonds. M and X stay bonded at 2 of them. A doubt at one of them: The path's own end is only 0.19 eV under its top, so the way on to the products' lowest form may pass higher.", "r²SCAN+rVV10": 1.87, "r²SCAN": 2.14, "rev-vdW-DF2": 1.82, "PBE0-D3(BJ)": 1.9}, {"member": "H₂O", "note": "It's over 3 bonds. A doubt at one of them: With the gas taken from the path's start, the film relaxes to a form 0.10 eV over its first, so energies over the bare film may be too high by as much, and the barrier off by as much.", "r²SCAN+rVV10": 1.39, "r²SCAN": 1.6, "rev-vdW-DF2": 1.37, "PBE0-D3(BJ)": 1.52}, {"member": "CH₃OH", "note": "It's over 3 bonds.", "r²SCAN+rVV10": 1.65, "r²SCAN": 2.06, "rev-vdW-DF2": 1.69, "PBE0-D3(BJ)": 1.8}, {"member": "HF", "note": "It's over 3 bonds. A doubt at one of them: The path's stretches weren't all joined by saddles' own descents, so it may have a further hump.", "r²SCAN+rVV10": 1.14, "r²SCAN": 1.31, "rev-vdW-DF2": 1.15, "PBE0-D3(BJ)": 1.33}, {"member": "H₂S", "note": "It's over 3 bonds.", "r²SCAN+rVV10": 2.31, "r²SCAN": 2.67, "rev-vdW-DF2": 2.19, "PBE0-D3(BJ)": 2.33}, {"member": "HCl", "note": "It's over 3 bonds. A doubt at one of them: The path's own end is only 0.07 eV under its top, so the way on to the products' lowest form may pass higher.", "r²SCAN+rVV10": 1.72, "r²SCAN": 2.03, "rev-vdW-DF2": 1.69, "PBE0-D3(BJ)": 1.79}, {"member": "HBr", "note": "It's over 3 bonds. M and X stay bonded at 1 of them.", "r²SCAN+rVV10": 1.83, "r²SCAN": 2.19, "rev-vdW-DF2": 1.77, "PBE0-D3(BJ)": 1.87}], "agreement": {"margin": 0.1, "all methods": {"on_each_member's_sign": {"agree": 8, "disagree": 0}, "on_each_pair's_order": {"agree": 23, "disagree": 0, "too_close_to_tell": 5}}, "r²SCAN against r²SCAN+rVV10": {"on_each_member's_sign": {"agree": 8, "disagree": 0}, "on_each_pair's_order": {"agree": 25, "disagree": 0, "too_close_to_tell": 3}, "mean_difference": 0.274, "mean_absolute_difference_as_percent_of_the_mean_size": 15.0, "mean_absolute_difference_in_changes_between_members_as_percent_of_their_mean_size": 22.2}, "rev-vdW-DF2 against r²SCAN+rVV10": {"on_each_member's_sign": {"agree": 8, "disagree": 0}, "on_each_pair's_order": {"agree": 24, "disagree": 0, "too_close_to_tell": 4}, "mean_difference": -0.0425, "mean_absolute_difference_as_percent_of_the_mean_size": 3.0, "mean_absolute_difference_in_changes_between_members_as_percent_of_their_mean_size": 11.4}, "PBE0-D3(BJ) against r²SCAN+rVV10": {"on_each_member's_sign": {"agree": 8, "disagree": 0}, "on_each_pair's_order": {"agree": 23, "disagree": 0, "too_close_to_tell": 5}, "mean_difference": 0.0763, "mean_absolute_difference_as_percent_of_the_mean_size": 4.4, "mean_absolute_difference_in_changes_between_members_as_percent_of_their_mean_size": 15.0}}}, {"quantity": "a typical barrier, in eV", "methods_and_checks": ["Plane-wave PAW DFT in VASP 6.6.1, at Γ, in periodic amorphous cells with no surface, which a learned potential quenched or annealed and DFT relaxed. The learned potential PET-MAD searched the bonds, and r²SCAN+rVV10 repeated a few. The other methods are single points at its structures. A molecule H–Y splits across a bond M–X, to give M–Y and X–H. It reacts, with no second one to help it, and energies have no zero-point term. A top is a path's highest saddle, and its barrier counts from the lowest minimum found before it, inside the film. A lowest value is among the few bonds that DFT repeated, and a typical one is a mean over about three near the potential's median. Energies over the free gas include the strain of making room in a cell of fixed volume, which a surface would spare, and which can outweigh the bonds' own energies in a dense film or for a large molecule. At a metal, Y usually ends among several cations, of which M is only one and needn't be the nearest, so a film's different bonds can give much the same products. In a silicate X may have no second Si, so that the reaction there cuts no bridge between two Si. These reactions missed our thin check against measurements: the lowest energies of reaction were about 1.1 eV (530%) too low, the measured ones lay between our lowest and typical ones, and one of three orders was wrong. In small molecules all four functionals put such tops about 0.2 eV (15%) under CCSD(T)'s, so their agreement doesn't bound the error. A typical value is also unsure by about 0.2 eV (11 to 27%), from the choice of bonds. In films with a metal, a harder search moved values by up to 0.4 eV (about half their size), and a large molecule's typical ones by far more."], "members": [{"member": "H₂", "note": "It's over 3 bonds.", "r²SCAN+rVV10": 2.7, "r²SCAN": 2.71, "rev-vdW-DF2": 2.57, "PBE0-D3(BJ)": 2.69}, {"member": "NH₃", "note": "It's over 3 bonds. M and X stay bonded at 2 of them. A doubt at one of them: The path's own end is only 0.19 eV under its top, so the way on to the products' lowest form may pass higher.", "r²SCAN+rVV10": 2.52, "r²SCAN": 2.54, "rev-vdW-DF2": 2.4, "PBE0-D3(BJ)": 2.52}, {"member": "H₂O", "note": "It's over 3 bonds. A doubt at one of them: With the gas taken from the path's start, the film relaxes to a form 0.10 eV over its first, so energies over the bare film may be too high by as much, and the barrier off by as much.", "r²SCAN+rVV10": 1.78, "r²SCAN": 1.79, "rev-vdW-DF2": 1.63, "PBE0-D3(BJ)": 1.8}, {"member": "CH₃OH", "note": "It's over 3 bonds.", "r²SCAN+rVV10": 2.17, "r²SCAN": 2.18, "rev-vdW-DF2": 2.05, "PBE0-D3(BJ)": 2.18}, {"member": "HF", "note": "It's over 3 bonds. A doubt at one of them: The path's stretches weren't all joined by saddles' own descents, so it may have a further hump.", "r²SCAN+rVV10": 1.69, "r²SCAN": 1.7, "rev-vdW-DF2": 1.59, "PBE0-D3(BJ)": 1.74}, {"member": "H₂S", "note": "It's over 3 bonds.", "r²SCAN+rVV10": 2.0, "r²SCAN": 2.0, "rev-vdW-DF2": 1.77, "PBE0-D3(BJ)": 2.02}, {"member": "HCl", "note": "It's over 3 bonds. A doubt at one of them: The path's own end is only 0.07 eV under its top, so the way on to the products' lowest form may pass higher.", "r²SCAN+rVV10": 1.97, "r²SCAN": 1.98, "rev-vdW-DF2": 1.83, "PBE0-D3(BJ)": 2.0}, {"member": "HBr", "note": "It's over 3 bonds. M and X stay bonded at 1 of them.", "r²SCAN+rVV10": 1.71, "r²SCAN": 1.73, "rev-vdW-DF2": 1.57, "PBE0-D3(BJ)": 1.75}], "agreement": {"margin": 0.1, "all methods": {"on_each_member's_sign": {"agree": 8, "disagree": 0}, "on_each_pair's_order": {"agree": 24, "disagree": 0, "too_close_to_tell": 4}}, "r²SCAN against r²SCAN+rVV10": {"on_each_member's_sign": {"agree": 8, "disagree": 0}, "on_each_pair's_order": {"agree": 24, "disagree": 0, "too_close_to_tell": 4}, "mean_difference": 0.0113, "mean_absolute_difference_as_percent_of_the_mean_size": 0.5, "mean_absolute_difference_in_changes_between_members_as_percent_of_their_mean_size": 1.5}, "rev-vdW-DF2 against r²SCAN+rVV10": {"on_each_member's_sign": {"agree": 8, "disagree": 0}, "on_each_pair's_order": {"agree": 24, "disagree": 0, "too_close_to_tell": 4}, "mean_difference": -0.141, "mean_absolute_difference_as_percent_of_the_mean_size": 6.8, "mean_absolute_difference_in_changes_between_members_as_percent_of_their_mean_size": 9.2}, "PBE0-D3(BJ) against r²SCAN+rVV10": {"on_each_member's_sign": {"agree": 8, "disagree": 0}, "on_each_pair's_order": {"agree": 24, "disagree": 0, "too_close_to_tell": 4}, "mean_difference": 0.02, "mean_absolute_difference_as_percent_of_the_mean_size": 1.1, "mean_absolute_difference_in_changes_between_members_as_percent_of_their_mean_size": 5.5}}}, {"quantity": "a typical energy of reaction, in eV", "methods_and_checks": ["Plane-wave PAW DFT in VASP 6.6.1, at Γ, in periodic amorphous cells with no surface, which a learned potential quenched or annealed and DFT relaxed. The learned potential PET-MAD searched the bonds, and r²SCAN+rVV10 repeated a few. The other methods are single points at its structures. A molecule H–Y splits across a bond M–X, to give M–Y and X–H. It reacts, with no second one to help it, and energies have no zero-point term. A top is a path's highest saddle, and its barrier counts from the lowest minimum found before it, inside the film. A lowest value is among the few bonds that DFT repeated, and a typical one is a mean over about three near the potential's median. Energies over the free gas include the strain of making room in a cell of fixed volume, which a surface would spare, and which can outweigh the bonds' own energies in a dense film or for a large molecule. At a metal, Y usually ends among several cations, of which M is only one and needn't be the nearest, so a film's different bonds can give much the same products. In a silicate X may have no second Si, so that the reaction there cuts no bridge between two Si. These reactions missed our thin check against measurements: the lowest energies of reaction were about 1.1 eV (530%) too low, the measured ones lay between our lowest and typical ones, and one of three orders was wrong. In small molecules all four functionals put such tops about 0.2 eV (15%) under CCSD(T)'s, so their agreement doesn't bound the error. A typical value is also unsure by about 0.2 eV (11 to 27%), from the choice of bonds. In films with a metal, a harder search moved values by up to 0.4 eV (about half their size), and a large molecule's typical ones by far more."], "members": [{"member": "H₂", "note": "It's over 3 bonds.", "r²SCAN+rVV10": 1.32, "r²SCAN": 1.42, "rev-vdW-DF2": 1.21, "PBE0-D3(BJ)": 1.24}, {"member": "NH₃", "note": "It's over 3 bonds. M and X stay bonded at 2 of them.", "r²SCAN+rVV10": 0.8, "r²SCAN": 1.07, "rev-vdW-DF2": 0.79, "PBE0-D3(BJ)": 0.81}, {"member": "H₂O", "note": "It's over 3 bonds. A doubt at one of them: With the gas taken from the path's start, the film relaxes to a form 0.10 eV over its first, so energies over the bare film may be too high by as much, and the barrier off by as much.", "r²SCAN+rVV10": 0.33, "r²SCAN": 0.54, "rev-vdW-DF2": 0.36, "PBE0-D3(BJ)": 0.46}, {"member": "CH₃OH", "note": "It's over 3 bonds.", "r²SCAN+rVV10": 0.57, "r²SCAN": 0.99, "rev-vdW-DF2": 0.65, "PBE0-D3(BJ)": 0.74}, {"member": "HF", "note": "It's over 3 bonds.", "r²SCAN+rVV10": -0.05, "r²SCAN": 0.12, "rev-vdW-DF2": 0.04, "PBE0-D3(BJ)": 0.15}, {"member": "H₂S", "note": "It's over 3 bonds.", "r²SCAN+rVV10": 1.28, "r²SCAN": 1.64, "rev-vdW-DF2": 1.25, "PBE0-D3(BJ)": 1.25}, {"member": "HCl", "note": "It's over 3 bonds.", "r²SCAN+rVV10": 0.7, "r²SCAN": 1.0, "rev-vdW-DF2": 0.82, "PBE0-D3(BJ)": 0.72}, {"member": "HBr", "note": "It's over 3 bonds. M and X stay bonded at 1 of them.", "r²SCAN+rVV10": 1.05, "r²SCAN": 1.41, "rev-vdW-DF2": 1.04, "PBE0-D3(BJ)": 1.06}], "agreement": {"margin": 0.1, "all methods": {"on_each_member's_sign": {"agree": 7, "disagree": 0, "too_close_to_tell": 1}, "on_each_pair's_order": {"agree": 23, "disagree": 0, "too_close_to_tell": 5}}, "r²SCAN against r²SCAN+rVV10": {"on_each_member's_sign": {"agree": 7, "disagree": 0, "too_close_to_tell": 1}, "on_each_pair's_order": {"agree": 23, "disagree": 0, "too_close_to_tell": 5}, "mean_difference": 0.274, "mean_absolute_difference_as_percent_of_the_mean_size": 35.9, "mean_absolute_difference_in_changes_between_members_as_percent_of_their_mean_size": 23.1}, "rev-vdW-DF2 against r²SCAN+rVV10": {"on_each_member's_sign": {"agree": 7, "disagree": 0, "too_close_to_tell": 1}, "on_each_pair's_order": {"agree": 26, "disagree": 0, "too_close_to_tell": 2}, "mean_difference": 0.02, "mean_absolute_difference_as_percent_of_the_mean_size": 7.9, "mean_absolute_difference_in_changes_between_members_as_percent_of_their_mean_size": 15.9}, "PBE0-D3(BJ) against r²SCAN+rVV10": {"on_each_member's_sign": {"agree": 7, "disagree": 0, "too_close_to_tell": 1}, "on_each_pair's_order": {"agree": 24, "disagree": 0, "too_close_to_tell": 4}, "mean_difference": 0.0537, "mean_absolute_difference_as_percent_of_the_mean_size": 10.7, "mean_absolute_difference_in_changes_between_members_as_percent_of_their_mean_size": 21.0}}}]}